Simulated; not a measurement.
{"formula": "La3Al", "space_group": "Pm-3m", "property": "phonon-limited electrical resistivity", "method": {"name": "Harmonic phonons and their coupling to the electrons by linear response in r²SCAN, without spin–orbit coupling, and then the Boltzmann equation, whose result our own script scales to the converged plasma energy", "program": "dft", "known_error": "In our tests it gave 0.35 to 1.6 times the measured resistivities of 37 compounds, and typically 0.85 times."}, "notes": ["The mesh of phonons stands for a supercell 15 Å wide. The electrons' smearing of 0.4 eV, with which the phonons were calculated, can hide a weak charge-density wave. For the sums over the Fermi surface, the phonons and their coupling were interpolated onto a much denser mesh.", "In our tests on 20 superconductors, λ in r²SCAN was typically 1.5 times the value inferred from experiment.", "The remaining notes are on the crystal's structure and ground state.", "A real form can lie above another if it is made at high pressure or temperature. DFT can also misrank two forms, as r²SCAN puts rutile above anatase, and hcp Co above bcc."], "caution": "Some of these results are doubtful; see the notes after them.", "structure": {"cell": {"a": 4.985}, "sites": [["La", "3c", 0, 0.5, 0.5], ["Al", "1a", 0, 0, 0]], "relaxed_in": "r²SCAN", "starting_structure": "a calculated one from the Materials Project"}, "values": {"resistivity_300K_microohm_cm": 160, "resistivity_rise_300K_percent_per_K": 0.34, "resistivity_77K_microohm_cm": 38, "resistivity_of_8nm_wire_along_best_of_three_axes_300K_microohm_cm": 170, "current_weighted_mean_free_path_300K_nm": 0.92, "drude_lifetime_300K_fs": 1.7, "electronic_thermal_conductivity_by_wiedemann_franz_300K_W_per_m_K": 4.5, "plasma_energy_eV": 4.2, "root_mean_square_fermi_speed_1e6_m_per_s": 0.35, "states_of_both_spins_at_fermi_level_per_eV_per_atom": 1.69, "electron_phonon_coupling_lambda": 2.9, "transport_electron_phonon_coupling": 2.67, "phonon_energy_below_which_half_of_the_transport_coupling_lies_meV": 6.2, "phonon_energy_below_which_half_of_the_resistivity_at_77K_lies_meV": 6.0}, "measured": ["Measured: electron–phonon coupling constant 0.88 (single crystal, by McMillan's formula, McMillan equation)."], "ground_state": {"method": "r²SCAN", "program": "dft", "energy_above_hull_meV_per_atom": 39, "magnetic_order": "none"}, "notes_on_the_results": {"notes": ["The density of states is averaged over much less than 0.1 eV, and a mean over that range differs from it.", "In μΩ cm, the resistivity is 1207 times the transport coupling, λ_tr, over the square of the plasma energy in eV, times 0.99 for how fully 300 K excites the phonons, and times 0.88 for the rest: the current favours the states that scatter least, and the bands change within kT of the Fermi level. The rise with temperature and the value at 77 K are by Ziman's formula, which at 77 K lay 10 to 80% above the full Boltzmann equation in our tests.", "The mean free path is so short that a real crystal's resistivity would begin to saturate, below the value given. The wire is a square one along an edge of the cubic cell, whose walls scatter every electron diffusely. Wires in other directions may differ: in our two tests on cubic metals, they gave up to 7% more in NiAl, and about twice as much in ReO₃.", "The mean free path isn't scaled to the converged plasma energy, and its convergence with the mesh for the Fermi surface wasn't checked. With an eighth of the points on the mesh for the Fermi surface, the resistivity comes out within 1%, and the wire's differs by under 1%. The full mesh's density of states is within 3% of the converged one. The phonons' own mesh wasn't refined. The phonons were calculated directly at none of the wavevectors that would double the primitive cell, so an instability there could be missed.", "Its λ is over 1.3, and one so large is often overstated. In our test, three compounds with one got about two to four times the λ that measurements give. The resistivity rises with λ. The Fermi level lies on a narrow peak, where the density of states is 42% above its mean over about 0.2 eV either way. The smeared phonons don't feel that peak, and scattering would wash it out, so λ may be too high. Spin fluctuations are left out, and if they are strong here they would add to the resistivity.", "The remaining notes are on the crystal's structure and ground state.", "The crystal lies 39 meV per atom above another structure of this formula, one from the Materials Project in space group P6_3/mmc."]}, "run_times": {"this_property": ["r²SCAN single point (4 atoms, 5×5×5 k-mesh): 5 s on 4 vCPUs (AMD EPYC).", "r²SCAN relaxation (4 atoms, 500 k-points, 2 steps): 9 s on 4 vCPUs (AMD EPYC).", "r²SCAN relaxation (4 atoms, 13×13×13 k-mesh, 2 steps): 6 s on 16 vCPUs (AMD EPYC).", "r²SCAN DFPT electron–phonon coupling with its ground state, Boltzmann resistivity and Eliashberg equations (4 atoms, 9×9×9 k-mesh, 3×3×3 q-mesh, 20×20×20 fine k- and q-mesh): 4.9 min on 16 vCPUs (AMD EPYC).", "Together these used 81 vCPU-minutes."]}}